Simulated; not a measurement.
{"formula": "Mn12Ge4N3", "space_group": "P4/m", "property": "Bader charges", "method": {"name": "r²SCAN, with Bader's analysis of the density", "program": "our DFT code", "known_error": "In our tests on over 100 crystals, our DFT code's and VASP's mean charges of an element differed by 0.01 e in the median, and by about 0.3 e at most, in perchlorates, where our DFT code's match a calculation with all the electrons."}, "notes": ["Sites are numbered by element in the order of the structure's list, and are given only where an element's atoms differ by 0.05 e or more.", "A Bader charge is not an oxidation state: in a salt it's usually smaller, and in an alloy it also counts how the atoms share the space.", "Our own script averages the atoms' charges, and gives any maximum of the density on a bond between two like atoms of a non-metal or metalloid to those atoms.", "Electrons between the atoms, as in an electride, count as an atom's unless the density has a maximum there.", "The remaining notes are on the crystal's structure and ground state.", "A non-collinear magnetic order, of which none was calculated, may be lower.", "r²SCAN can give a metal moments that are too large, or that the real one lacks, and can choose the wrong order.", "r²SCAN's large moments on Mn made several metals' volumes over 5% too large in our tests."], "caution": "The crystal's structure or ground state is in some doubt; see the notes after the results.", "values": {"mean_charges_e": {"Mn": 0.74, "Ge": -0.98, "N": -1.67}, "charges_of_unlike_sites_e": {"Mn1": 0.9, "Mn2": 0.71, "Mn3": 0.84, "Mn4": 0.59, "N1": -1.69, "N2": -1.62, "N3": -1.7}, "mean_basin_volumes_Å3": {"Mn": 11.6, "Ge": 20.3, "N": 10.3}}, "structure": {"cell": {"a": 5.588, "c": 8.048}, "sites": [["Mn", "2g", 0, 0, 0.2495], ["Mn", "2h", 0.5, 0.5, 0.2533], ["Mn", "4j", 0.1883, 0.3115, 0], ["Mn", "4k", 0.2543, 0.2521, 0.5], ["Ge", "4i", 0, 0.5, 0.2722], ["N", "1a", 0, 0, 0], ["N", "1b", 0, 0, 0.5], ["N", "1c", 0.5, 0.5, 0]], "relaxed_in": "r²SCAN", "starting_structure": "a calculated one from the Materials Project"}, "ground_state": {"method": "r²SCAN", "program": "our DFT code", "energy_above_hull_meV_per_atom": 7, "magnetic_order": "antiferromagnetic", "kind_of_order_is_decided_in_this_method": false}, "notes_on_the_results": {"notes": ["The remaining notes are on the crystal's structure and ground state.", "The magnetic order is undecided, since the lowest states are too close to rank with confidence.", "In its magnetic order, a distortion shifts atoms by up to 0.09 Å, which is averaged out in the structure that is given."]}, "run_times": {"this_property": ["Our DFT code, r²SCAN single point with Bader charges (19 atoms, 392 k-points, spin-polarised): 5.3 min on 16 vCPUs (Intel Xeon)."]}}